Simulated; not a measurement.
{"formula": "CaLa2HfO6", "space_group": "P2_1/c", "property": "relaxed structure and formation energy", "method": {"name": "r²SCAN", "program": "dft", "known_error": "On oxides and halides in our tests, it missed measured formation enthalpies by 0.07 eV per atom and volumes by 1% on average. Its competing phases and elements may have used any of our builds. Put on one zero, their energies agreed within 0.13 meV per atom in nine of ten, but about one magnetic run in fifty ended in another state."}, "notes": ["A learned potential took the relaxation's first steps, and DFT finished it. No distortion of lower symmetry was looked for, except any that an order of spins or orbitals brings, so the crystal may be unstable against one.", "The values with spin–orbit coupling rest on a further run, with no atom moved. All the others leave it out.", "The hull is built from a list of measured and predicted phases of these elements, in the same method. Most of those were relaxed by a learned potential and then loosely by DFT, which in a few left the potential's cell as it was.", "In our tests the cohesive energies of 22 transition metals missed by 0.4 eV per atom on average, and a compound carries its elements' errors in proportion.", "A label such as O1 counts that element's sites, in the structure's order.", "Our list of phases has no other structure of this formula, so none was compared.", "The gap in r²SCAN is typically 20 to 30% too narrow, by our tests."], "values": {"formation_energy_eV_per_atom": -3.685, "energy_above_hull_meV_per_atom": 0, "cohesive_energy_eV_per_atom": 7.02, "band_gap_eV": 4.97, "gap_is_direct": false, "least_direct_gap_eV": 5.03, "density_g_per_cm3": 6.79, "volume_Å3_per_atom": 14.48, "magnetic_order": "none", "formation_energy_with_spin_orbit_eV_per_atom": -3.684, "band_gap_with_spin_orbit_eV": 4.97, "least_direct_gap_with_spin_orbit_eV": 5.02, "dimensions_of_bonding": 3, "is_polar": false, "nearest_neighbours_Å": {"Hf–O": 2.07, "Ca–O": 2.3, "La–O": 2.37}, "neighbours": {"Ca": "6 O (2 at 2.30, 2 at 2.32 and 2 at 2.35 Å) [CaO₆ octahedron, angles 86 to 94°]", "La": "8 O at 2.37 to 3.08 Å [1 more O at 3.56 Å]", "Hf": "6 O (2 at 2.07 and 4 at 2.10 Å) [HfO₆ octahedron]", "O1": "1 Hf at 2.07 Å, 1 Ca at 2.30 Å and 3 La (1 at 2.39, 1 at 2.78 and 1 at 2.95 Å)", "O2": "1 Hf at 2.10 Å, 1 Ca at 2.32 Å and 3 La (1 at 2.39, 1 at 2.71 and 1 at 3.08 Å)", "O3": "1 Hf at 2.10 Å, 1 Ca at 2.35 Å and 2 La at 2.37 and 2.50 Å"}, "shortest_distances_of_other_pairs_Å": {"Ca–La": 3.39, "La–Hf": 3.42}, "lowest_mixture_of_other_formulas": [{"formula": "La2Hf2O7", "space_group": "Fd-3m", "share_of_atoms": 0.55, "formation_energy_eV_per_atom": -3.848, "structure_is_from": "the Materials Project"}, {"formula": "La2O3", "space_group": "P-3m1", "share_of_atoms": 0.25, "formation_energy_eV_per_atom": -3.683, "structure_is_from": "the Materials Project"}, {"formula": "CaO", "space_group": "Fm-3m", "share_of_atoms": 0.2, "formation_energy_eV_per_atom": -3.219, "structure_is_from": "the Materials Project"}], "energy_above_that_mixture_meV_per_atom": -4}, "structure": {"cell": {"a": 5.784, "b": 6.003, "c": 10.135, "beta": 124.63}, "sites": [["Ca", "2a", 0, 0, 0], ["La", "4e", 0.2316, 0.0513, 0.7469], ["Hf", "2d", 0.5, 0, 0.5], ["O", "4e", 0.1504, 0.1834, 0.4423], ["O", "4e", 0.25, 0.7121, 0.4301], ["O", "4e", 0.3859, 0.0534, 0.2655]], "relaxed_in": "r²SCAN", "before_relaxation": {"source": "a calculated one from the Open Quantum Materials Database", "space_group": "P2_1/c", "cell": {"a": 5.758, "b": 5.985, "c": 10.073, "beta": 124.63}, "sites": [["Ca", "2a", 0, 0, 0], ["La", "4e", 0.2332, 0.052, 0.7475], ["Hf", "2d", 0.5, 0, 0.5], ["O", "4e", 0.148, 0.1809, 0.4425], ["O", "4e", 0.2541, 0.7089, 0.4314], ["O", "4e", 0.3852, 0.0534, 0.2646]]}}, "notes_on_the_results": {"notes": ["Through its 6 O, Ca shares faces with 2 La, edges with 4 La, and corners with 2 La and 6 Hf. Through its 8 O, La shares faces with 1 Ca and 1 Hf, edges with 2 Ca, 4 La and 2 Hf, and corners with 1 Ca, 6 La and 1 Hf. Through its 6 O, Hf shares faces with 2 La, edges with 4 La, and corners with 6 Ca and 2 La.", "The formation energy is relative to fcc Ca, double hcp La, hcp Hf and O₂ molecules.", "The relaxed crystal is itself among the listed phases, one from OQMD.", "No moments survive from a start with parallel spins.", "The band gap is indirect, from a point near k = (0.3, 0.1, −0.34) to Γ. The least direct gap lies at a point near k = (0.23, 0.03, −0.27). Here k is in the reciprocal axes of the conventional cell."]}, "run_times": {"relaxation_and_ground_state": ["The learned potential PET-MAD, first guess at the structure, which DFT may not use (20 atoms): 14 s on 4 vCPUs (AMD EPYC).", "r²SCAN single point, 2 runs (20 atoms): 13 s (24 k-points) and 33 s (36 k-points, spin-polarised) on 4 vCPUs (AMD EPYC).", "r²SCAN single point (20 atoms, 140 k-points): 16 s on 16 vCPUs (AMD EPYC).", "r²SCAN relaxation (20 atoms, 36 k-points, 5 steps): 10 s on 16 vCPUs (AMD EPYC).", "r²SCAN single point with band energies, 2 runs (20 atoms, 36 k-points): 14 s (bands at 45 k-points) and 30 s (bands at 97 k-points) on 16 vCPUs.", "r²SCAN+SOC single point with band energies (20 atoms, 24 k-points, bands at 15 k-points): 18 s on 16 vCPUs (AMD EPYC).", "Together these used 27 vCPU-minutes."]}}